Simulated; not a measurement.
{"formula": "Ta2CoAs", "space_group": "P2_1/m", "property": "electric field gradients and quadrupole couplings", "method": {"name": "r²SCAN", "program": "dft", "known_error": "In our tests on 74 crystals, none a known magnet or with a U, 83 quadrupole couplings lay typically 10% from the measured ones, but small ones can be far off, and in four salts with nearly degenerate d orbitals Fe's Mössbauer splittings were mostly 1.6 to 3 times too large."}, "notes": ["The gradients are for atoms at rest. Vzz is the tensor's principal value of largest size. A coupling is the size of eQVzz/h, for the isotope's tabulated quadrupole moment Q (Stone, IAEA, INDC(NDS)-0833, 2021). A site's number counts its element's sites in the structure's order.", "Spin–orbit coupling is left out, which can move the gradients at and beside Ta. In our tests it moved some heavy elements' by next to nothing, and Bi's in Bi₂Se₃ by over half.", "The gradients are those of the magnetic state, whose order, uneven filling of the orbitals or slight distortion can give a site a gradient or an asymmetry that the structure's symmetry forbids. Where it makes a site's atoms differ, the largest is given. An NQR line leaves out the hyperfine field of that order, which would split it.", "The remaining notes are on the crystal's structure and ground state.", "r²SCAN puts the magnetic metals Cr, Fe and Co too low in energy beside many of their compounds, so one that has been made can seem unstable, most of all where that element is among its competing phases.", "r²SCAN can give a metal moments that are too large, or that the real one lacks, and can choose the wrong order."], "caution": "Some of these results are doubtful; see the notes after them.", "values": {"sites": {"Ta1": {"Vzz_1e21_V_per_m2": -6.39, "asymmetry": 0.83, "isotope": "181Ta", "quadrupole_coupling_size_MHz": 490, "highest_NQR_line_MHz": 97.2}, "Ta2": {"Vzz_1e21_V_per_m2": -11.4, "asymmetry": 0.46, "isotope": "181Ta", "quadrupole_coupling_size_MHz": 875, "highest_NQR_line_MHz": 184}, "Co": {"Vzz_1e21_V_per_m2": -4.6, "asymmetry": 0.41, "isotope": "59Co", "quadrupole_coupling_size_MHz": 46.7, "highest_NQR_line_MHz": 9.83}, "As": {"Vzz_1e21_V_per_m2": -0.8, "asymmetry": 0.94, "Vzz_axis": "along b", "isotope": "75As", "quadrupole_coupling_size_MHz": 6.03, "highest_NQR_line_MHz": 3.43}}}, "structure": {"cell": {"a": 5.042, "b": 3.587, "c": 7.155, "beta": 109.93}, "sites": [["Ta", "2e", 0.2062, 0.25, 0.418], ["Ta", "2e", 0.7415, 0.25, 0.9352], ["Co", "2e", 0.1357, 0.25, 0.795], ["As", "2e", 0.6293, 0.25, 0.2882]], "relaxed_in": "r²SCAN", "starting_structure": "a calculated one from the Alexandria database"}, "ground_state": {"method": "r²SCAN", "program": "dft", "energy_above_hull_meV_per_atom": 47, "magnetic_order": "ferromagnetic"}, "notes_on_the_results": {"notes": ["By Löwdin's projections, As's p orbital along the axis of Vzz holds 1.28 electrons, and the two across it 1.27 each on average. These counts move charge from anions to cations, so they compare only between sites with like neighbours, and to about 0.03 electron. In our tests an imbalance of under 0.2 electron followed the gradient poorly.", "At Ta1, Ta2 and Co, a coarser mesh of k-points may change the gradient by up to a quarter, or by 0.04 × 10²¹ V/m² where it is small.", "Where the asymmetry is near 1, Vzz's sign and axis say little."]}, "run_times": {"this_property": ["r²SCAN single point with electric field gradients, 2 runs (8 atoms, spin-polarised): 86 s (1,584 k-points) and 2.8 min (3,240 k-points) on 16 vCPUs (AMD EPYC).", "r²SCAN single point (8 atoms, 756 k-points, spin-polarised): 62 s on 16 vCPUs (AMD EPYC).", "Together these used 85 vCPU-minutes."]}}